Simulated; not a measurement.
{"material": "amorphous P₀.₈Hf₀.₂O₂.₄ on InSb", "family": "amorphous insulators on silicon, germanium and other cubic channels", "design": {"channel": "InSb", "host": "P", "guest": "Hf", "share": 0.2, "nitrogen": 0}, "what": "one cell of amorphous P₀.₈Hf₀.₂O₂.₄", "formula": "Hf6O72P24", "method": "Quenched from the melt with the learned potential PET-MAD, which also gave the vibrations, and relaxed with its cell in r²SCAN (our DFT code). The gap with vibrations is from one snapshot, so its difference from the gap at rest is noisy. A gap is at Γ. It passes over one filled level for every 20 anions, and up to as many empty ones that are spread over fewer than ten atoms. The optical permittivity is from r²SCAN in VASP.", "check_against_measurements": {"summary": "This method failed its check, against internal photoemission from one group on 12 channels and photoemission from seven groups on silicon. Between channels, a change in the insulator's conduction edge over the channel's valence edge was 0.68 eV off (root mean square), where 0.5 was allowed and predicting no change gives 0.70. A change of insulator was 0.69 eV off for electrons, against 0.64, and 0.87 for holes, against 0.92. Without silica, both were about twice as far off as predicting no change. Against internal photoemission, the conduction edges of insulators other than silica lay 0.5 eV too low on silicon, on average, and 0.5 eV too high on germanium. Barriers for holes were 0.7 eV too high on average, and Al₂O₃'s and HfO₂'s on silicon 0.9 to 2.3 eV too high. Nine of the alloy channels weren't compared, SiGe among them. The channel's gap, which the barrier for electrons subtracts, is unchecked, as are the density, the permittivity and the bonds.", "properties": {}}, "caveats": ["By our own rule, a cell is partly crystallised if its cations' strongest Bragg peak is over half a perfect crystal's. Glassy ones have 0.15 to 0.4 of it, and some lie between.", "The hybrid's gaps of these glasses can miss those of real films by about 2 eV either way. Silica's is 9.9 eV against a measured 8.9 (Afanas'ev and Stesmans, 2000)."], "quench_ps": 13.8, "partly_crystallised": false, "density_g_cm3": 2.701, "optical_permittivity_zz": 2.109, "gap_ev": {"r2scan": 4.897, "hse06": 5.958, "dielectric_dependent_pbe0": 9.044, "dielectric_dependent_pbe0_with_vibrations": 8.898}, "cations": {"Hf": {"anions_around": 6.0, "median_bond_angstrom": 2.088}, "P": {"anions_around": 4.0, "median_bond_angstrom": 1.553}}, "largest_force_left_ev_angstrom": 0.047, "structure_from_learned_potential": {"lattice_angstrom": [[12.153, 0.0, 0.0], [0.0, 12.153, 0.0], [0.0, 0.0, 12.153]], "sites_fractional": [["Hf", 0.457, 0.9505, 0.6391], ["P", 0.2005, 0.8783, 0.6509], ["O", 0.5585, 0.3586, 0.219], ["O", 0.9656, 0.2733, 0.4844], ["P", 0.0207, 0.0302, 0.6354], ["O", 0.153, 0.7657, 0.668], ["O", 0.7959, 0.7942, 0.6998], ["P", 0.2421, 0.4207, 0.2179], ["O", 0.9606, 0.6169, 0.8851], ["O", 0.0885, 0.5683, 0.7022], ["Hf", 0.7674, 0.08, 0.2479], ["O", 0.7285, 0.9734, 0.7332], ["O", 0.6769, 0.0148, 0.3685], ["O", 0.4456, 0.2146, 0.8135], ["P", 0.6319, 0.9097, 0.4274], ["P", 0.9062, 0.5455, 0.9703], ["O", 0.5189, 0.3786, 0.676], ["O", 0.9102, 0.4646, 0.7047], ["O", 0.8836, 0.8522, 0.0196], ["O", 0.3071, 0.2055, 0.4146], ["P", 0.9061, 0.1197, 0.9975], ["O", 0.0696, 0.1307, 0.6879], ["O", 0.5856, 0.8386, 0.6735], ["O", 0.249, 0.7711, 0.8705], ["O", 0.7265, 0.4519, 0.3086], ["O", 0.4297, 0.7198, 0.1062], ["O", 0.3132, 0.4166, 0.9495], ["O", 0.1152, 0.369, 0.9205], ["Hf", 0.1087, 0.6939, 0.8229], ["O", 0.7075, 0.2377, 0.3017], ["P", 0.8413, 0.8304, 0.1366], ["P", 0.6911, 0.0955, 0.6881], ["O", 0.8693, 0.434, 0.9061], ["P", 0.7137, 0.7001, 0.993], ["P", 0.2968, 0.89, 0.8593], ["O", 0.6372, 0.8081, 0.3645], ["O", 0.9736, 0.0695, 0.518], ["O", 0.9598, 0.5147, 0.0723], ["O", 0.0169, 0.162, 0.9533], ["P", 0.1871, 0.4521, 0.9759], ["P", 0.4787, 0.4601, 0.22], ["O", 0.1144, 0.9542, 0.5865], ["O", 0.7799, 0.9314, 0.1827], ["O", 0.6827, 0.1392, 0.1119], ["P", 0.4808, 0.6328, 0.0447], ["O", 0.7327, 0.7737, 0.897], ["O", 0.5928, 0.6557, 0.9826], ["O", 0.3557, 0.0932, 0.6705], ["O", 0.5716, 0.0725, 0.6534], ["O", 0.8632, 0.0356, 0.9157], ["P", 0.4031, 0.4813, 0.8819], ["O", 0.682, 0.1624, 0.7953], ["P", 0.7135, 0.2422, 0.05], ["P", 0.7059, 0.8656, 0.6555], ["O", 0.9045, 0.0968, 0.1185], ["O", 0.9136, 0.7726, 0.2119], ["P", 0.9824, 0.1581, 0.4278], ["O", 0.3303, 0.3001, 0.6647], ["O", 0.768, 0.1388, 0.6062], ["P", 0.2036, 0.2508, 0.3788], ["O", 0.5218, 0.9383, 0.4847], ["O", 0.9049, 0.1285, 0.3399], ["O", 0.3675, 0.4719, 0.5535], ["O", 0.1819, 0.4265, 0.1022], ["O", 0.1729, 0.5686, 0.9425], ["O", 0.939, 0.9696, 0.7], ["O", 0.4085, 0.5974, 0.9366], ["Hf", 0.0802, 0.2363, 0.8194], ["O", 0.3054, 0.8838, 0.5854], ["P", 0.8528, 0.3833, 0.7901], ["O", 0.2207, 0.5095, 0.2933], ["O", 0.4717, 0.5324, 0.3133], ["O", 0.6269, 0.2807, 0.9721], ["O", 0.2414, 0.1969, 0.8125], ["O", 0.0934, 0.3607, 0.6958], ["O", 0.5064, 0.5182, 0.1023], ["O", 0.5119, 0.4287, 0.8923], ["O", 0.0113, 0.8167, 0.84], ["O", 0.1038, 0.1618, 0.3799], ["O", 0.1525, 0.3454, 0.4534], ["P", 0.3454, 0.1931, 0.7421], ["Hf", 0.8665, 0.8789, 0.8497], ["Hf", 0.5907, 0.2983, 0.8096], ["O", 0.7411, 0.3401, 0.1296], ["O", 0.4038, 0.8882, 0.7904], ["O", 0.2091, 0.9403, 0.7634], ["O", 0.7329, 0.3828, 0.7633], ["O", 0.2001, 0.3001, 0.2575], ["O", 0.8229, 0.2242, 0.9836], ["O", 0.9916, 0.417, 0.3313], ["P", 0.6908, 0.3518, 0.2552], ["P", 0.4009, 0.4101, 0.6492], ["O", 0.2924, 0.9595, 0.9565], ["O", 0.7275, 0.7514, 0.1066], ["P", 0.0273, 0.385, 0.4396], ["O", 0.361, 0.4875, 0.762], ["P", 0.0352, 0.465, 0.6661], ["O", 0.366, 0.3962, 0.1848], ["O", 0.7811, 0.5911, 0.9869], ["O", 0.7227, 0.9025, 0.5339], ["O", 0.9146, 0.2768, 0.786], ["O", 0.0162, 0.4692, 0.5359]]}, "structure_after_r2scan": {"lattice_angstrom": [[12.39, -0.215, 0.24], [-0.215, 12.327, 0.368], [0.24, 0.368, 11.958]], "sites_fractional": [["Hf", 0.4455, 0.9817, 0.6286], ["P", 0.192, 0.9024, 0.6448], ["O", 0.5435, 0.3271, 0.2426], ["O", 0.9415, 0.2806, 0.4779], ["P", 0.0186, 0.0498, 0.6489], ["O", 0.1537, 0.7853, 0.6596], ["O", 0.7709, 0.8652, 0.7359], ["P", 0.2441, 0.4249, 0.2268], ["O", 0.9825, 0.6032, 0.8998], ["O", 0.0798, 0.5859, 0.6858], ["Hf", 0.7651, 0.0584, 0.2521], ["O", 0.7373, 0.0378, 0.6295], ["O", 0.6687, 0.9888, 0.3751], ["O", 0.4473, 0.2201, 0.803], ["P", 0.6162, 0.8815, 0.435], ["P", 0.9353, 0.5282, 0.9943], ["O", 0.5327, 0.3959, 0.6706], ["O", 0.9102, 0.4727, 0.728], ["O", 0.8991, 0.8453, 0.0381], ["O", 0.2806, 0.2134, 0.4268], ["P", 0.8991, 0.1114, 0.0036], ["O", 0.0732, 0.1515, 0.6867], ["O", 0.5796, 0.9192, 0.705], ["O", 0.2392, 0.7812, 0.8694], ["O", 0.7277, 0.4267, 0.2208], ["O", 0.4716, 0.7, 0.1149], ["O", 0.3274, 0.4108, 0.955], ["O", 0.1328, 0.3574, 0.9396], ["Hf", 0.1129, 0.6952, 0.8153], ["O", 0.7108, 0.2172, 0.2647], ["P", 0.8529, 0.8132, 0.1574], ["P", 0.6732, 0.1445, 0.586], ["O", 0.8982, 0.4182, 0.9349], ["P", 0.7464, 0.6705, 0.0152], ["P", 0.2813, 0.9025, 0.855], ["O", 0.6165, 0.7862, 0.3701], ["O", 0.9514, 0.0857, 0.5416], ["O", 0.9963, 0.4979, 0.091], ["O", 0.0084, 0.1565, 0.9529], ["P", 0.2043, 0.4489, 0.975], ["P", 0.4776, 0.434, 0.2413], ["O", 0.1013, 0.9758, 0.5881], ["O", 0.7925, 0.908, 0.2051], ["O", 0.6766, 0.0873, 0.106], ["P", 0.5126, 0.6091, 0.0592], ["O", 0.774, 0.737, 0.909], ["O", 0.6302, 0.6183, 0.0022], ["O", 0.3491, 0.1199, 0.6605], ["O", 0.5541, 0.1086, 0.5817], ["O", 0.8544, 0.0249, 0.9318], ["P", 0.4275, 0.472, 0.8928], ["O", 0.681, 0.214, 0.6894], ["P", 0.6887, 0.1864, 0.0263], ["P", 0.6942, 0.9173, 0.6572], ["O", 0.9001, 0.0888, 0.1281], ["O", 0.9204, 0.7515, 0.2323], ["P", 0.9594, 0.1643, 0.4351], ["O", 0.341, 0.3279, 0.6648], ["O", 0.7314, 0.1946, 0.4866], ["P", 0.1812, 0.2567, 0.3886], ["O", 0.5089, 0.9126, 0.4935], ["O", 0.8924, 0.1197, 0.3493], ["O", 0.389, 0.5089, 0.5616], ["O", 0.2016, 0.4474, 0.1059], ["O", 0.1938, 0.5579, 0.9178], ["O", 0.9467, 0.9896, 0.7328], ["O", 0.4441, 0.5821, 0.9497], ["Hf", 0.0847, 0.2461, 0.825], ["O", 0.2939, 0.9244, 0.5743], ["P", 0.8619, 0.3821, 0.8194], ["O", 0.2306, 0.5103, 0.3022], ["O", 0.4777, 0.4995, 0.3364], ["O", 0.6241, 0.1834, 0.9235], ["O", 0.2427, 0.2119, 0.81], ["O", 0.0932, 0.3825, 0.7111], ["O", 0.5163, 0.4933, 0.1215], ["O", 0.5247, 0.4061, 0.9036], ["O", 0.0095, 0.8047, 0.8356], ["O", 0.0815, 0.1697, 0.3884], ["O", 0.1311, 0.3472, 0.4628], ["P", 0.3461, 0.2129, 0.7356], ["Hf", 0.8776, 0.8745, 0.8685], ["Hf", 0.5974, 0.296, 0.7932], ["O", 0.6608, 0.2951, 0.0801], ["O", 0.3855, 0.9087, 0.7802], ["O", 0.1949, 0.953, 0.762], ["O", 0.7416, 0.3846, 0.8158], ["O", 0.182, 0.3099, 0.2641], ["O", 0.8127, 0.2069, 0.989], ["O", 0.9893, 0.4401, 0.3347], ["P", 0.6731, 0.3221, 0.2117], ["P", 0.4192, 0.4351, 0.6517], ["O", 0.2754, 0.9665, 0.9529], ["O", 0.7448, 0.731, 0.1225], ["P", 0.0132, 0.3925, 0.4429], ["O", 0.3929, 0.4982, 0.7723], ["P", 0.0288, 0.4775, 0.6716], ["O", 0.3628, 0.384, 0.2044], ["O", 0.8159, 0.5685, 0.0264], ["O", 0.697, 0.8615, 0.5435], ["O", 0.9175, 0.2794, 0.7957], ["O", 0.9988, 0.4656, 0.5448]]}, "run_times": ["r²SCAN and HSE06 on the channel's crystal in our DFT code (8 atoms): 59 s on 16 vCPUs (AMD EPYC).", "melt, quench and vibrations of the glass with PET-MAD, 6 runs (102 atoms): 901 to 1,815 s each on 4 vCPUs (AMD EPYC, Intel Xeon).", "r²SCAN relaxation of the glass in our DFT code, 6 runs (102 atoms): 179 to 1,545 s each on 16 vCPUs (AMD EPYC, Intel Xeon).", "levels of the glass in our DFT code, once with HSE06 and twice with dielectric-dependent PBE0, 6 runs (102 atoms): 426 to 597 s each on 16 vCPUs (Intel Xeon).", "melt and quench of the insulator on the channel with PET-MAD, 10 runs (287 atoms): 837 to 1,986 s each on 16 vCPUs (AMD EPYC, Intel Xeon).", "r²SCAN relaxation of the stack in our DFT code, 10 runs (287 atoms): 647 to 1,644 s each on 16 vCPUs (AMD EPYC, Intel Xeon)."]}